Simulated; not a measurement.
{"formula": "Tl2VF6", "space_group": "C2/m", "property": "Bader charges", "method": {"name": "r²SCAN+U (U = 1 eV on V), with Bader's analysis of the density", "program": "our DFT code", "known_error": "In our tests on over 100 crystals, our DFT code's and VASP's mean charges of an element differed by 0.01 e in the median, and by about 0.3 e at most, in perchlorates, where our DFT code's match a calculation with all the electrons."}, "notes": ["A Bader charge is not an oxidation state: in a salt it's usually smaller, and in an alloy it also counts how the atoms share the space.", "Our own script averages the atoms' charges, and gives any maximum of the density on a bond between two like atoms of a non-metal or metalloid to those atoms.", "The values leave out spin–orbit coupling.", "The remaining notes are on the crystal's structure and ground state.", "In our tests on five chlorides and bromides, the gap in r²SCAN with a U was up to 1.5 eV too narrow. We have tested no fluoride, whose gap may be several eV too narrow.", "r²SCAN+U can choose the wrong magnetic order, or give one to a crystal that really has none.", "A U can give moments to a compound with one d electron that really has none, as it does the metal SrVO₃, and VO₂, whose ions really pair."], "caution": "The crystal's structure or ground state is in some doubt; see the notes after the results.", "values": {"mean_charges_e": {"Tl": 0.92, "V": 2.42, "F": -0.71}, "mean_basin_volumes_Å3": {"Tl": 26.6, "V": 6.5, "F": 13.9}}, "structure": {"cell": {"a": 10.049, "b": 5.974, "c": 4.767, "beta": 90}, "sites": [["Tl", "4i", 0.3379, 0, 0.6977], ["V", "2a", 0, 0, 0], ["F", "4i", 0.1429, 0, 0.2314], ["F", "8j", 0.084, 0.2261, 0.7923]], "relaxed_in": "r²SCAN+U (U = 1 eV on V)", "starting_structure": "a calculated one from the Open Quantum Materials Database"}, "ground_state": {"method": "r²SCAN+U", "program": "our DFT code", "energy_above_hull_meV_per_atom": 0, "magnetic_order": "ferromagnetic", "kind_of_order_is_decided_in_this_method": false}, "notes_on_the_results": {"notes": ["The remaining notes are on the crystal's structure and ground state.", "The magnetic order is undecided, since the lowest states are too close to rank with confidence.", "The gap depends on the order: in r²SCAN+U and on the same k-points, another state, with opposed spins and no net moment, has a gap that is 0.10 eV wider."]}, "run_times": {"this_property": ["Our DFT code, r²SCAN+U single point with Bader charges (9 atoms, 256 k-points, spin-polarised): 27 s on 16 vCPUs (Intel Xeon)."]}}